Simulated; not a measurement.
{"formula": "NiMn2O4", "space_group": "Fdd2", "property": "magnetic ordering temperature, exchange couplings and magnons", "method": {"name": "r²SCAN linear response, with a classical Monte Carlo", "program": "The DFT code and UppASD 6.0.2"}, "notes": ["These values belong to the calculated collinear order, which may well not be the real one, and another order would have others.", "The spins are turned slightly, with all the electrons free to relax, and the energy is mapped on E = −Σ J e·e over pairs of unit vectors, so a positive J favours parallel spins.", "The response leaves out the U with which the crystal was relaxed.", "The model leaves out anisotropy, which can hold a collinear order against a small gain.", "The Curie–Weiss temperature is much rougher than an ordering temperature, and can have the wrong sign where couplings compete.", "A coupling's neighbours are the number of such pairs that an atom of its first site has, on average.", "The remaining notes are on the crystal's structure and ground state.", "In our tests on oxides, the gap in r²SCAN with a U missed measured ones by 0.5 eV on average, and was about as often too wide as too narrow.", "r²SCAN+U can choose the wrong magnetic order, or give one to a crystal that really has none."], "caution": "Some of these results are doubtful; see the notes after them.", "structure": {"cell": {"a": 8.3, "b": 9.401, "c": 7.722}, "sites": [["Ni", "8a", 0, 0, 0], ["Mn", "16b", 0.1168, 0.127, 0.6083], ["O", "16b", 0.0999, 0.115, 0.3593], ["O", "16b", 0.1152, 0.3798, 0.1059]], "relaxed_in": "r²SCAN+U (U = 2.4 eV on Ni and 1.7 eV on Mn)", "starting_structure": "a calculated one from the Materials Project"}, "values": {"neel_temperature_K": null, "mean_field_temperature_K": null, "curie_weiss_temperature_K": -409, "model_keeps_the_order": false, "magnon_bandwidth_meV": null, "mean_spins_with_what_they_induce_μB": {"Ni": 1.91, "Mn": 3.9}, "chief_couplings": [{"pair": "Mn–Mn", "distance_Å": 2.83, "neighbours": 2, "spins": "opposed", "J_meV": -23.3}, {"pair": "Mn–Mn", "distance_Å": 3.04, "neighbours": 2, "spins": "opposed", "J_meV": -4.0}, {"pair": "Mn–Mn", "distance_Å": 3.08, "neighbours": 1, "spins": "parallel", "J_meV": -3.0}, {"pair": "Mn–Mn", "distance_Å": 3.2, "neighbours": 1, "spins": "parallel", "J_meV": 0.24}, {"pair": "Ni–Mn", "distance_Å": 3.2, "neighbours": 2, "spins": "opposed", "J_meV": -10.2}, {"pair": "Ni–Mn", "distance_Å": 3.39, "neighbours": 2, "spins": "parallel", "J_meV": -13.4}, {"pair": "Ni–Mn", "distance_Å": 3.44, "neighbours": 2, "spins": "opposed", "J_meV": -16.5}, {"pair": "Ni–Mn", "distance_Å": 3.5, "neighbours": 2, "spins": "parallel", "J_meV": -8.7}, {"pair": "Ni–Mn", "distance_Å": 3.73, "neighbours": 2, "spins": "parallel", "J_meV": -4.0}, {"pair": "Ni–Mn", "distance_Å": 3.87, "neighbours": 2, "spins": "opposed", "J_meV": -12.8}]}, "measured": ["Measured on NiMn2O4 (Fd-3m): Curie-Weiss temperature -392 K."], "ground_state": {"method": "r²SCAN+U", "program": "dft", "energy_above_hull_meV_per_atom": 68, "magnetic_order": "antiferromagnetic"}, "notes_on_the_results": {"notes": ["In this calculation it is an insulator.", "All of one atom's couplings add up to: Ni +19.2, Mn +66.5 meV. In such a sum each counts as positive where it favours this order. The model fades them out between 7 and 14 Å, and each sum is of the faded ones, though the chief couplings are given whole. In the model, parallel spins lie 87 meV per spin above this order, with the structure held.", "Cooled in UppASD, the model ends in a spiral or canted state, 6.8 meV per spin below this order. That gain is 21.1% of the cooled state's energy. In that state the Mn–Mn pairs at 2.83 Å that are opposed in this order have a mean cosine of −0.35, and the Ni–Mn pairs at 3.39 Å that are parallel in this order have a mean cosine of −0.34.", "In a classical Monte Carlo (UppASD) the cooled state orders at 155 K, against 271 K in mean field. Since that state isn't the collinear order that was calculated, neither of its temperatures is given as a value. Couplings from small turns may not hold so far from the calculated order, so they suggest only that turning some spins would lower it.", "The response is on a k-mesh of 125 points, with a smearing of 0.05 eV.", "With the same couplings, quantum spins that all had one S would have mean-field and Curie–Weiss temperatures (S + 1)/S times as large as these classical ones. But the model's moments differ in size, and if the real spins do too, no such factor holds.", "For Cr, Mn, Fe and Ni, r²SCAN's couplings are usually too strong (judging by Alaei et al., arXiv:2504.15764). Classical spins order too low, which partly hides that in the temperature.", "The remaining notes are on the crystal's structure and ground state.", "The crystal lies 68 meV per atom above another structure of this formula, one built by analogy with a form of NiAl₂O₄, in space group P4_122."]}, "run_times": {"this_property": ["r²SCAN single point (14 atoms, 5×5×5 k-mesh, spin-polarised, light settings): 1.9 min on 4 vCPUs (Intel Xeon).", "r²SCAN single point with exchange couplings (14 atoms, 5×5×5 k-mesh, spin-polarised): 3.1 min on 16 vCPUs (Intel Xeon).", "UppASD, classical Heisenberg Monte Carlo temperature scan with the model's ground state (6 spins and 1,354 couplings per cell, supercells of some thousands of spins): 4.2 min on 2 vCPUs (AMD EPYC).", "Together these used 66 vCPU-minutes."]}}